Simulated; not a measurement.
{"formula": "C13H13BrO4S", "space_group": "P-1", "property": "orbital make-up of the electronic states", "method": {"name": "r²SCAN+rVV10, with Löwdin's projections of the states", "program": "our DFT code", "known_error": "In our tests on 61 crystals, our DFT code and VASP agreed within 0.05 eV on a centre and 1 point on a share nine times in ten, but another choice of orbitals often changes a share by 10 to 60% of itself, and typically moves a centre by 0.1 eV, or by 0.3 for an early metal's d and 0.7 for a metal's p."}, "notes": ["Our DFT code projects the states on free atoms' orbitals, made orthogonal by Löwdin's method, and our own script averages over energy, so counts and shares are approximate.", "A shell's centre is the mean energy of the middle 80% of its filled states, over all its element's atoms, and its marks are the means around their 10% and 90% points. Its count includes its share of the bonds, so a formally empty shell has one too.", "Energies are from the valence-band top, and states are counted down to −12 eV. A shell may have gaps between its marks, so its centre is a mean and needn't be a level. Weight in a distant band can pull a mark far out, and the centre too.", "The shares of the highest filled and the lowest empty state are means over any states that are degenerate with them. Those within 0.3 eV can differ, since a flatter band nearby can outweigh that state.", "The rest of the states lies in shells that aren't named, such as most elements' outer s, or in no orbital, as between the atoms.", "These states are calculated without spin–orbit coupling, which would split Br 4p.", "The remaining notes are on the crystal's structure and ground state.", "In a crystal of molecules, the gap in r²SCAN+rVV10 was typically 35 to 45% narrower than by G₀W₀ in our tests."], "caution": "Some of these results are doubtful; see the notes after them.", "structure": {"cell": {"a": 8.364, "b": 9.436, "c": 9.757, "alpha": 69.28, "beta": 78.01, "gamma": 65.7}, "sites": [["C", "2i", 0.0112, 0.258, 0.0127], ["C", "2i", 0.0193, 0.8741, 0.3021], ["C", "2i", 0.0324, 0.2266, 0.5703], ["C", "2i", 0.0369, 0.723, 0.565], ["C", "2i", 0.1483, 0.9263, 0.314], ["C", "2i", 0.1643, 0.7762, 0.5768], ["C", "2i", 0.2158, 0.8771, 0.4501], ["C", "2i", 0.2378, 0.0294, 0.2157], ["C", "2i", 0.3488, 0.0359, 0.2957], ["C", "2i", 0.3822, 0.3061, 0.2062], ["C", "2i", 0.4089, 0.5543, 0.1818], ["C", "2i", 0.4643, 0.3929, 0.7787], ["C", "2i", 0.471, 0.1228, 0.2592], ["H", "2i", -0.0102, 0.6446, 0.6605], ["H", "2i", 0.0011, 0.6574, 0.93], ["H", "2i", 0.0077, 0.6772, 0.1034], ["H", "2i", 0.0393, 0.0877, 0.8003], ["H", "2i", 0.08, 0.8057, 0.9409], ["H", "2i", 0.22, 0.7411, 0.6799], ["H", "2i", 0.2792, 0.5939, 0.2394], ["H", "2i", 0.3343, 0.437, 0.8344], ["H", "2i", 0.3923, 0.5993, 0.064], ["H", "2i", 0.4522, 0.4382, 0.6602], ["H", "2i", 0.4309, 0.9111, 0.8302], ["H", "2i", 0.4558, 0.9129, 0.6462], ["H", "2i", 0.512, 0.2601, 0.8135], ["O", "2i", 0.2445, 0.3805, 0.1479], ["O", "2i", 0.2315, 0.9768, 0.9734], ["O", "2i", 0.3363, 0.9449, 0.439], ["O", "2i", 0.4805, 0.3768, 0.227], ["S", "2i", 0.2327, 0.11, 0.0241], ["Br", "2i", 0.2099, 0.3003, 0.5791]], "relaxed_in": "r²SCAN+rVV10", "starting_structure": "a measured one from the Crystallography Open Database"}, "values": {"filled_shells": {"C 2p": {"electrons_per_atom": 2.8, "centre_eV": -5.23, "lower_mark_eV": -9.3, "upper_mark_eV": -1.4}, "H 1s": {"electrons_per_atom": 0.7, "centre_eV": -5.65, "lower_mark_eV": -10.3, "upper_mark_eV": -3.1}, "O 2p": {"electrons_per_atom": 4.5, "centre_eV": -4.28, "lower_mark_eV": -8.5, "upper_mark_eV": -1.2}, "S 3p": {"electrons_per_atom": 2.8, "centre_eV": -4.98, "lower_mark_eV": -8.8, "upper_mark_eV": -0.8}, "Br 4p": {"electrons_per_atom": 5.1, "centre_eV": -2.49, "lower_mark_eV": -5.5, "upper_mark_eV": -1.0}}, "shares_within_0.3_eV_of_the_valence_band_top_percent": {"C 2p": 42, "O 2p": 34, "S 3p": 12, "Br 4p": 3, "H 1s": 2, "the rest": 7}, "shares_within_0.3_eV_of_the_conduction_band_bottom_percent": {"C 2p": 87, "O 2p": 4, "H 1s": 2, "S 3p": 1, "the rest": 6}, "shares_of_the_highest_filled_state_percent": {"C 2p": 48, "O 2p": 31, "S 3p": 11, "Br 4p": 2, "H 1s": 1, "the rest": 7}, "shares_of_the_lowest_empty_state_percent": {"C 2p": 83, "O 2p": 6, "H 1s": 3, "S 3p": 2, "the rest": 6}}, "ground_state": {"method": "r²SCAN+rVV10", "program": "our DFT code", "energy_above_hull_meV_per_atom": 239, "magnetic_order": "none"}, "notes_on_the_results": {"notes": ["What a shell has below the lowest energy that is counted, as in the 2s bands of N, O and F, is left out, so its count can be short. That limit may run through a band here, so the marks and centres of H 1s may depend on it."]}, "run_times": {"this_property": ["Our DFT code, r²SCAN+rVV10 single point with density of states (64 atoms, 36 k-points, 336-point k-mesh for the density of states): 4.1 min on 16 vCPUs (Intel Xeon)."]}}